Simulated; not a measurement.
{"formula": "Cu3AsS4", "space_group": "P-43m", "property": "plasma frequency and Fermi velocity", "method": {"name": "r²SCAN", "program": "The DFT code and BoltzTraP2 26.3.1", "known_error": "In our tests on 28 metals, its plasma frequencies missed the measured ones by 13% in the median and were mostly too high, most of all in the magnets Fe and FeSn, at 1.7 and 2.6 times the measured."}, "notes": ["BoltzTraP2 interpolated the bands from 146 irreducible k-points. The sums over the Fermi surface are at 300 K, without spin–orbit coupling. The plasma frequency is Drude's, unscreened. All electrons are taken to have one mean free path λ, which isn't calculated. Correlations that make electrons heavier are left out.", "The remaining notes are on the crystal's structure and ground state.", "A real form can lie above another if it is made at high pressure or temperature. DFT can also misrank two forms, as r²SCAN puts rutile above anatase, and hcp Co above bcc.", "r²SCAN puts Cu's and Ag's filled d levels too high, so such a compound's gap is typically 0.6 to 1.1 eV too narrow, and can close."], "structure": {"cell": {"a": 5.259}, "sites": [["Cu", "3c", 0, 0.5, 0.5], ["As", "1a", 0, 0, 0], ["S", "4e", 0.2524, 0.2524, 0.2524]], "relaxed_in": "r²SCAN", "starting_structure": "a calculated one from the Materials Project"}, "values": {"plasma_frequency_eV": 2.13, "rms_fermi_velocity_1e5_m_per_s": 3.63, "resistivity_times_mean_free_path_1e-16_ohm_m2": 42.2}, "ground_state": {"method": "r²SCAN", "program": "dft", "energy_above_hull_meV_per_atom": 36, "magnetic_order": "none"}, "notes_on_the_results": {"notes": ["The remaining notes are on the crystal's structure and ground state.", "Another structure of this formula, one built by analogy with a form of Cu₃SbS₄, in space group I-42m, lies 14 meV per atom below the crystal."]}, "run_times": {"this_property": ["r²SCAN single point with band energies, 3 runs (8 atoms, 500 k-points): from 21 s (bands at 28 k-points) to 35 s (bands at 146 k-points) on 4 vCPUs, summing to 86 s.", "r²SCAN single point with band energies, 2 runs (8 atoms, 500 k-points, bands at 320 k-points): 12 to 13 s each on 16 vCPUs (AMD EPYC).", "BoltzTraP2, band interpolation and Boltzmann transport, 3 runs (8 atoms, 4 bands): from 2 s (28 irreducible k-points) to 2 s (146 irreducible k-points) on 4 vCPUs (Intel Xeon), summing to 6 s.", "Together these used 13 vCPU-minutes."]}}